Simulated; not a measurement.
{"title": "PH₃(g) + Cl* → PH₂* + HCl(g), at a surface Si atom on Cl-covered Si(001)-2×1", "sort": "exchange with a surface group", "process": "epitaxy on Si from the vapour, or its doping, pretreatment or contamination", "equation": "PH₃(g) + Cl* → PH₂* + HCl(g)", "surface": "Cl-covered Si(001)-2×1: rows of dimers, eight to a cell. Each dangling bond bears Cl. The site is a surface Si atom. In the equation, * marks a group on the surface.", "molecules": ["phosphine"], "series": [{"series": "exchange with a surface group, as the reaction changes (crystal: Si; face: (001)-2×1; cover of the other sites: Cl; at a surface Si atom)", "what_changes": "the reaction", "here": "PH₃(g) + Cl* → PH₂* + HCl(g)"}, {"series": "exchange with a surface group, as the crystal changes (reaction: PH₃(g) + Cl* → PH₂* + HCl(g); face: (001)-2×1; cover of the other sites: Cl)", "what_changes": "the crystal", "here": "Si, at a surface Si atom"}, {"series": "exchange with a surface group, as the face changes (reaction: PH₃(g) + Cl* → PH₂* + HCl(g); crystal: Si; cover of the other sites: Cl)", "what_changes": "the face", "here": "(001)-2×1, at a surface Si atom"}, {"series": "exchange with a surface group, as the site's atoms change (reaction: PH₃(g) + Cl* → PH₂* + HCl(g); crystal: Si; face: (001)-2×1; cover of the other sites: Cl)", "what_changes": "the site's atoms", "here": "at a surface Si atom"}], "method": {"slab": "The slab has 7 atomic layers, and was built at the bulk's r²SCAN+rVV10 lattice constants. Its lowest two layers are held, as is the underside's ending of H. The top's reconstruction and cover were chosen, and weren't tested against others. For this record DFT relaxed all but the 64 held atoms of the slab's 160 (Si₁₁₂H₃₂Cl₁₆), in a periodic cell of 15.37 by 15.37 Å at 90° (2.36 nm²) that is 27.5 Å high.", "dft": "Plane-wave PAW DFT in our DFT code, with a cutoff of 510 eV (around which the plane waves fade out), the single k-point (0.25, 0.25), Gaussian smearing of 0.02 eV and a dipole correction. Each gas is one molecule in a box, at the same cutoff. Structures were converged on r²SCAN+rVV10's own forces, to 0.03 eV/Å unless a doubt says otherwise, by our optimiser, in which a learned potential only chooses the next point. Each energy is then a single point with a search for lower electronic states, magnetic ones included. The values in HSE06-D3(BJ), rev-vdW-DF2, RPBE and ωB97M-V are such single points on r²SCAN+rVV10's structures, and not those methods' own minima or saddles. RPBE has no dispersion term, so can put a state that dispersion binds, as it does a large adsorbed molecule, far too high.", "search": "Paths were searched with the potential PET-MAD (PET-MAD-S 1.6, learned from r²SCAN without spin), with D3(BJ) added. From 1 choice of reacting atoms it relaxed 108 poses with the bonds half made, tried to climb from 14 of them to saddles, and drove the bonds from 10 other starts, and found 23 paths, repeats included. 3 of the lowest paths were then tried in DFT. The record gives one that runs downhill from the gas if there is one, and otherwise the lowest, preferring those without side reactions. Each saddle has a negative curvature in DFT, and was followed down on both sides. A lower path, or another reaction altogether, may exist. Any barrier between the gas and the path's start wasn't searched for in DFT.", "clusters": "A value “on a cluster” is the slab's in ωB97M-V, plus the named method's less ωB97M-V's on H18ClPSi9, which is cut from each structure around the reacting atoms, with H on its 15 cut bonds. A gas is its own cluster. Those runs are our DFT code's, all-electron and scalar-relativistic, with the functionals in x2c-TZVPPall with added diffuse functions, and with no counterpoise correction. CCSD(T) is on restricted Hartree–Fock orbitals, with a frozen core and frozen natural orbitals, in x2c-TZVPPall, and MP2 adds the step to x2c-QZVPPall with diffuse functions, without extrapolating. Whatever the cluster leaves out, such as most of a molecule's binding by dispersion, stays the hybrid's. As a test of the cut, the change from r²SCAN+rVV10 to ωB97M-V in the barrier differs by 0.08 eV between cluster and slab, or 9% of that value.", "zero_point_terms": "They are harmonic, from the vibrations of 9 atoms at and around the reacting bonds, with all the others held. Each is for r²SCAN+rVV10's own states, and needn't suit a method whose value is between others.", "warnings": "The optimiser's points go through the program's interface for dynamics, which can warn of a trajectory's energy whenever the search jumps to an unrelated structure. A real change of electronic state at a given structure shows against its single point, and is then listed as a doubt."}, "known_errors": ["This sort of step hasn't been checked against measurements. Where 17 of our saddles' energies from the gas were set against experiments, mostly for small molecules on silicon and metals, r²SCAN+rVV10 was off by 0.38 eV on average (70% of their mean size), and too low in 16. On the same structures the error was 0.30 eV (55%) in rev-vdW-DF2, 0.28 eV (51%) in RPBE.", "In 94 random steps of this kind, a second search with two to four times the tries found a path more than 0.1 eV lower, or one with no barrier, in 6, where barriers averaged 1.0 eV. Six slower ones hadn't ended, and neither search can find a mechanism that wasn't among its routes.", "On our structures, mostly of non-metals, VASP's single points repeated 133 of r²SCAN+rVV10's barriers to 0.008 eV on average (1% of their mean size), and 159 reaction energies to 0.012 eV (1%). A finer k-mesh moved such values by under 0.01 eV on average (under 1%), and by 0.17 eV at most.", "Energies are electronic ones, extrapolated to no smearing, with no zero-point, thermal or entropy terms and no spin–orbit coupling. They hold for this slab and coverage, and the slab's size wasn't varied for this case."], "doubts": ["Some of these results are doubtful; see the notes after them."], "reacting_bonds": {"site_and_mechanism": "the two bonds swap partners", "bonds_to_form": ["P161–Si11", "H162–Cl159"], "bonds_to_break": ["P161–H162", "Si11–Cl159"]}, "outcome": "Two saddles were found on the path.", "values": [{"quantity": "barrier", "definition": "The energy of saddle 2 less that of the path's start. It's the path's largest rise from a minimum to a later saddle.", "eV": {"r²SCAN+rVV10": 0.94, "CCSD(T) on a cluster": 1.13, "HSE06-D3(BJ)": 0.88, "rev-vdW-DF2": 0.92, "RPBE": 1.65, "ωB97M-V": 1.14}, "agreement": "The slab's 4 methods with dispersion span 0.26 eV, or 28% of r²SCAN+rVV10's value.", "zero_point_term_to_add_eV": {"r²SCAN+rVV10": -0.05}}, {"quantity": "saddle's energy from the gas", "definition": "The energy of saddle 2 less that of the reactants apart. It's negative where the saddle lies below the gas's level.", "eV": {"r²SCAN+rVV10": 0.82, "CCSD(T) on a cluster": 0.98, "HSE06-D3(BJ)": 0.71, "rev-vdW-DF2": 0.8, "RPBE": 1.72, "ωB97M-V": 0.99}, "agreement": "The slab's 4 methods with dispersion agree on the sign, and span 0.28 eV, or 34% of r²SCAN+rVV10's value. RPBE, without dispersion, has the same sign as r²SCAN+rVV10.", "zero_point_term_to_add_eV": {"r²SCAN+rVV10": -0.03}}, {"quantity": "reverse barrier", "definition": "The energy of saddle 1 less that of intermediate 1. It's the largest such rise on the way back from the path's end. In CCSD(T) on a cluster, RPBE and ωB97M-V, another of the path's saddles or minima gives a larger value, which is the one given.", "eV": {"r²SCAN+rVV10": 0.12, "CCSD(T) on a cluster": 0.29, "HSE06-D3(BJ)": 0.12, "rev-vdW-DF2": 0.1, "RPBE": 0.12, "ωB97M-V": 0.27}, "agreement": "The slab's 4 methods with dispersion span 0.17 eV, or 142% of r²SCAN+rVV10's value.", "zero_point_term_to_add_eV": {"r²SCAN+rVV10": -0.01}}, {"quantity": "largest rise", "definition": "Each method's own largest rise from one state to a later one, between the reactants and the products, among the states that it calculated. In r²SCAN+rVV10 it's from the path's start to saddle 2.", "eV": {"r²SCAN+rVV10": 0.94, "CCSD(T) on a cluster": 1.13, "HSE06-D3(BJ)": 0.88, "rev-vdW-DF2": 0.92, "RPBE": 1.72, "ωB97M-V": 1.14}, "agreement": "The slab's 4 methods with dispersion span 0.26 eV, or 28% of r²SCAN+rVV10's value.", "zero_point_term_to_add_eV": {"r²SCAN+rVV10": -0.05}}, {"quantity": "adsorption energy", "definition": "The energy of the path's start less that of the reactants apart. It's negative where the gas binds, before it reacts. Only places near the reacting sites were searched.", "eV": {"r²SCAN+rVV10": -0.12, "CCSD(T) on a cluster": -0.15, "HSE06-D3(BJ)": -0.17, "rev-vdW-DF2": -0.12, "RPBE": 0.07, "ωB97M-V": -0.14}, "agreement": "The slab's 4 methods with dispersion agree on the sign, and span 0.05 eV, or 42% of r²SCAN+rVV10's value. RPBE, without dispersion, has the opposite sign to r²SCAN+rVV10.", "zero_point_term_to_add_eV": {"r²SCAN+rVV10": 0.03}}, {"quantity": "reaction energy", "definition": "The energy of the products apart less that of the reactants apart. It's negative where the step releases energy. The surface after was relaxed from this path's end, and may not be in its lowest form.", "eV": {"r²SCAN+rVV10": 0.46, "CCSD(T) on a cluster": 0.4, "HSE06-D3(BJ)": 0.34, "rev-vdW-DF2": 0.42, "RPBE": 0.54, "ωB97M-V": 0.46}, "agreement": "The slab's 4 methods with dispersion agree on the sign, and span 0.12 eV, or 26% of r²SCAN+rVV10's value. RPBE, without dispersion, has the same sign as r²SCAN+rVV10.", "zero_point_term_to_add_eV": {"r²SCAN+rVV10": -0.01}}, {"quantity": "reaction energy before anything leaves", "definition": "The energy of the path's end less that of the reactants apart.", "eV": {"r²SCAN+rVV10": 0.71, "CCSD(T) on a cluster": 0.69, "HSE06-D3(BJ)": 0.59, "rev-vdW-DF2": 0.72, "RPBE": 1.6, "ωB97M-V": 0.72}, "agreement": "The slab's 4 methods with dispersion agree on the sign, and span 0.13 eV, or 18% of r²SCAN+rVV10's value. RPBE, without dispersion, has the same sign as r²SCAN+rVV10.", "zero_point_term_to_add_eV": {"r²SCAN+rVV10": 0.04}}, {"quantity": "desorption energy of what leaves", "definition": "The energy of the products apart less that of the path's end. It includes the surface's relaxation afterwards, and no barrier to it was searched for.", "eV": {"r²SCAN+rVV10": -0.25, "CCSD(T) on a cluster": -0.29, "HSE06-D3(BJ)": -0.25, "rev-vdW-DF2": -0.29, "RPBE": -1.06, "ωB97M-V": -0.26}, "agreement": "The slab's 4 methods with dispersion agree on the sign, and span 0.04 eV, or 16% of r²SCAN+rVV10's value. RPBE, without dispersion, has the same sign as r²SCAN+rVV10.", "zero_point_term_to_add_eV": {"r²SCAN+rVV10": -0.05}}], "rate_constants": {"about": "log₁₀ of rates in s⁻¹ over one saddle at one site, by harmonic transition-state theory. Each takes its method's energies, and r²SCAN+rVV10's quantum vibrations of the atoms that the zero-point terms cover, with those under 50 cm⁻¹ raised to that. The spread is that of the methods with dispersion. It isn't the whole error, since tunnelling, other paths, anharmonic motion and the other atoms' entropy are left out. None is given where a barrier is too low for the theory, or from a molecule that the method binds by under 3kT. They haven't been checked against measurements, and aren't rates of growth or etching.", "tables": [{"of": "From the gas over saddle 2. It's for a free site and an ideal gas at 1 Torr, and holds while adsorbed molecules mostly desorb again. None is given where they would mostly fill the site.", "rates": [{"celsius": 400, "log10_per_second": {"r²SCAN+rVV10": -4.0, "CCSD(T) on a cluster": -5.2, "HSE06-D3(BJ)": -3.2, "rev-vdW-DF2": -3.8, "RPBE": -10.7, "ωB97M-V": -5.3}, "spread_in_decades": 2.1}, {"celsius": 600, "log10_per_second": {"r²SCAN+rVV10": -2.5, "CCSD(T) on a cluster": -3.4, "HSE06-D3(BJ)": -1.9, "rev-vdW-DF2": -2.4, "RPBE": -7.7, "ωB97M-V": -3.5}, "spread_in_decades": 1.6}, {"celsius": 800, "log10_per_second": {"r²SCAN+rVV10": -1.5, "CCSD(T) on a cluster": -2.3, "HSE06-D3(BJ)": -1.0, "rev-vdW-DF2": -1.4, "RPBE": -5.7, "ωB97M-V": -2.3}, "spread_in_decades": 1.3}, {"celsius": 1000, "log10_per_second": {"r²SCAN+rVV10": -0.8, "CCSD(T) on a cluster": -1.4, "HSE06-D3(BJ)": -0.4, "rev-vdW-DF2": -0.7, "RPBE": -4.3, "ωB97M-V": -1.5}, "spread_in_decades": 1.1}]}]}, "notes": ["Where two minima follow each other on the path, the saddle between them wasn't located. They can differ in conformation or in bonding."], "states": {"about": "All of these are r²SCAN+rVV10's, unless a key names another method. An atom's number is its place in the cell, and a bonded neighbour is any atom within about 1.3 times the sum of the covalent radii, which at a saddle can be a mere contact. Energies count from the surface before the step, with any arriving gas far away. An imaginary wavenumber is from DFT's curvature along a direction that the optimiser's model gave, so its size is a lower limit. Stiff vibrations are the harmonic ones above 1300 cm⁻¹, of the atoms around the reacting bonds alone. Bader's charges are left out where their basins were doubtful, and on a slab with covalent bonds between like atoms, where their signs can mislead. Löwdin's are on another scale, and are too positive by the electrons that their orbitals miss, as their mean shows. A slab's gap and edges are those of the whole thin slab at its k-points, surface states and underside included, so they aren't the material's own. Those points omit Γ, so they can overstate even the slab's gap, and serve only to compare states. Where a molecule has no bound empty level, its LUMO is a state of its box. The dipole is the whole cell's, and is positive where its positive end is on top.", "in_order": [{"state": "the surface before the step", "is": "a minimum", "lengths_Å": {"Si11–Cl159": 2.06}, "bonded_neighbours_Å": {"Si11": "Cl159 2.06, Si23 2.36, Si27 2.36, Si12 2.42", "Cl159": "Si11 2.06"}, "loewdin_charges_e": {"Si11": 0.37, "Cl159": -0.2, "mean of all atoms": 0.04}, "gap_eV": {"r²SCAN+rVV10": 1.84, "HSE06-D3(BJ)": 2.3}, "band_edges_from_the_vacuum_eV": {"r²SCAN+rVV10": {"highest_filled": -6.37, "lowest_empty": -4.54}, "HSE06-D3(BJ)": {"highest_filled": -6.71, "lowest_empty": -4.41}}, "dipole_e_Å": -1.19}, {"state": "the arriving gas", "is": "a molecule of PH₃", "lengths_Å": {"P161–H162": 1.42}, "stiff_vibrations_per_cm": [2395, 2403, 2405], "bonded_neighbours_Å": {"P161": "H162 1.42, H163 1.42, H164 1.42", "H162": "P161 1.42"}, "loewdin_charges_e": {"P161": 0.06, "H162": 0.04, "mean of all atoms": 0.05}, "homo_lumo_gap_eV": {"r²SCAN+rVV10": 6.77, "HSE06-D3(BJ)": 6.92}}, {"state": "the path's start", "is": "a minimum", "energy_eV": -0.12, "lengths_Å": {"P161–Si11": 5.21, "H162–Cl159": 3.31, "P161–H162": 1.42, "Si11–Cl159": 2.06}, "stiff_vibrations_per_cm": [2390, 2399, 2406], "bonded_neighbours_Å": {"Si11": "Cl159 2.06, Si23 2.36, Si27 2.36, Si12 2.42", "Cl159": "Si11 2.06", "P161": "H162 1.42, H164 1.42, H163 1.42", "H162": "P161 1.42"}, "loewdin_charges_e": {"Si11": 0.37, "Cl159": -0.2, "P161": 0.05, "H162": 0.04, "mean of all atoms": 0.04}, "gap_eV": {"r²SCAN+rVV10": 1.83, "HSE06-D3(BJ)": 2.3}, "dipole_e_Å": -1.12}, {"state": "saddle 1", "is": "a saddle", "energy_eV": 0.45, "lengths_Å": {"P161–Si11": 2.32, "H162–Cl159": 3.09, "P161–H162": 1.4, "Si11–Cl159": 2.63}, "angles_deg": {"H162–P161–Si11": 111, "Cl159–Si11–P161": 70, "P161–H162–Cl159": 67, "Si11–Cl159–H162": 65}, "imaginary_wavenumber_per_cm": 51, "stiff_vibrations_per_cm": [2451, 2498, 2541], "bonded_neighbours_Å": {"Si11": "P161 2.32, Si27 2.35, Si23 2.35, Si12 2.44, Cl159 2.63", "Cl159": "Si11 2.63", "P161": "H164 1.40, H162 1.40, H163 1.41, Si11 2.32", "H162": "P161 1.40"}, "loewdin_charges_e": {"Si11": 0.21, "Cl159": -0.48, "P161": 0.5, "H162": 0.09, "mean of all atoms": 0.04}, "gap_eV": {"r²SCAN+rVV10": 1.8, "HSE06-D3(BJ)": 2.27}, "dipole_e_Å": -0.71}, {"state": "intermediate 1", "is": "a minimum", "energy_eV": 0.33, "lengths_Å": {"P161–Si11": 2.29, "H162–Cl159": 2.91, "P161–H162": 1.4, "Si11–Cl159": 3.2}, "stiff_vibrations_per_cm": [2451, 2497, 2521], "bonded_neighbours_Å": {"Si11": "P161 2.29, Si27 2.33, Si23 2.35, Si12 2.39", "Cl159": "Si27 2.60", "P161": "H164 1.40, H162 1.40, H163 1.41, Si11 2.29", "H162": "P161 1.40"}, "loewdin_charges_e": {"Si11": 0.12, "Cl159": -0.47, "P161": 0.52, "H162": 0.1, "mean of all atoms": 0.04}, "gap_eV": {"r²SCAN+rVV10": 1.77, "HSE06-D3(BJ)": 2.23}, "dipole_e_Å": -0.72, "other_bonds_since_the_reactants": "Si27–Cl159 formed"}, {"state": "intermediate 2", "is": "a minimum", "energy_eV": 0.33, "lengths_Å": {"P161–Si11": 2.29, "H162–Cl159": 2.85, "P161–H162": 1.4, "Si11–Cl159": 3.2}, "other_bonds_since_the_reactants": "Si27–Cl159 formed"}, {"state": "saddle 2", "is": "a saddle", "energy_eV": 0.82, "lengths_Å": {"P161–Si11": 2.27, "H162–Cl159": 1.59, "P161–H162": 1.63, "Si11–Cl159": 3.67}, "angles_deg": {"H162–P161–Si11": 97, "Cl159–Si11–P161": 58, "P161–H162–Cl159": 152, "Si11–Cl159–H162": 51}, "imaginary_wavenumber_per_cm": 428, "stiff_vibrations_per_cm": [2443, 2470], "bonded_neighbours_Å": {"Si11": "P161 2.27, Si23 2.36, Si27 2.36, Si12 2.39", "Cl159": "H162 1.59", "P161": "H163 1.41, H164 1.41, H162 1.63, Si11 2.27", "H162": "Cl159 1.59, P161 1.63"}, "loewdin_charges_e": {"Si11": 0.1, "Cl159": -0.35, "P161": 0.27, "H162": 0.15, "mean of all atoms": 0.04}, "gap_eV": {"r²SCAN+rVV10": 1.83, "HSE06-D3(BJ)": 2.3}, "dipole_e_Å": -0.85}, {"state": "the path's end", "is": "a minimum", "energy_eV": 0.71, "lengths_Å": {"P161–Si11": 2.27, "H162–Cl159": 1.33, "P161–H162": 2.05, "Si11–Cl159": 3.8}, "stiff_vibrations_per_cm": [2272, 2399, 2416], "bonded_neighbours_Å": {"Si11": "P161 2.27, Si23 2.36, Si27 2.37, Si12 2.40", "Cl159": "H162 1.33", "P161": "H164 1.42, H163 1.42, Si11 2.27", "H162": "Cl159 1.33"}, "loewdin_charges_e": {"Si11": 0.12, "Cl159": -0.19, "P161": 0.05, "H162": 0.21, "mean of all atoms": 0.04}, "gap_eV": {"r²SCAN+rVV10": 1.84, "HSE06-D3(BJ)": 2.31}, "dipole_e_Å": -0.99}, {"state": "the surface after the step", "is": "a minimum", "lengths_Å": {"P161–Si11": 2.26}, "stiff_vibrations_per_cm": [2378, 2387], "bonded_neighbours_Å": {"Si11": "P161 2.26, Si23 2.36, Si27 2.36, Si12 2.41", "P161": "H164 1.42, H163 1.42, Si11 2.26"}, "loewdin_charges_e": {"Si11": 0.14, "P161": 0.03, "mean of all atoms": 0.04}, "gap_eV": {"r²SCAN+rVV10": 1.84, "HSE06-D3(BJ)": 2.31}, "band_edges_from_the_vacuum_eV": {"r²SCAN+rVV10": {"highest_filled": -6.28, "lowest_empty": -4.45}, "HSE06-D3(BJ)": {"highest_filled": -6.62, "lowest_empty": -4.31}}, "dipole_e_Å": -1.07}, {"state": "the leaving gas", "is": "a molecule of HCl", "lengths_Å": {"H162–Cl159": 1.28}, "stiff_vibrations_per_cm": [2974], "bonded_neighbours_Å": {"Cl159": "H162 1.28", "H162": "Cl159 1.28"}, "loewdin_charges_e": {"Cl159": -0.19, "H162": 0.28, "mean of all atoms": 0.05}, "homo_lumo_gap_eV": {"r²SCAN+rVV10": 7.77, "HSE06-D3(BJ)": 8.29}}]}, "structures": {"about": "Positions in Å of the reacting groups and the atoms that hold them, with the vacuum along +z. The slab is periodic in its plane, so two bonded atoms may be printed a cell apart. The minima and saddles are r²SCAN+rVV10's.", "the path's start": "Si11 8.40 7.69 14.98; Si12 10.82 7.69 14.98; Si23 7.78 5.76 13.77; Si27 7.78 9.61 13.77; Cl159 7.69 7.69 16.91; P161 9.43 6.00 19.80; H162 9.41 7.42 19.73; H163 9.69 6.00 21.19; H164 8.03 5.91 19.98", "saddle 1": "Si11 8.39 7.69 14.98; Si12 10.83 7.68 14.93; Si23 7.78 5.76 13.77; Si27 7.80 9.61 13.76; Cl159 5.97 8.37 15.76; P161 8.17 7.34 17.26; H162 8.13 8.55 17.96; H163 9.21 6.63 17.90; H164 7.01 6.65 17.65", "saddle 2": "Si11 8.51 7.66 14.95; Si12 10.90 7.68 14.93; Si23 7.79 5.75 13.77; Si27 7.78 9.63 13.86; Cl159 5.69 9.72 16.09; P161 7.83 7.69 17.12; H162 6.52 8.63 16.90; H163 8.85 8.36 17.82; H164 7.91 6.39 17.64", "the path's end": "Si11 8.50 7.65 15.03; Si12 10.89 7.68 14.93; Si23 7.80 5.77 13.77; Si27 7.79 9.60 13.89; Cl159 5.67 9.65 16.59; P161 7.95 7.45 17.22; H162 6.20 8.50 17.01; H163 8.77 8.52 17.66; H164 8.85 6.41 17.54"}, "notes_on_the_results": {"doubts": ["The products apart lie below the path's end, so the surface or the molecule has rearranged, and the desorption energy is no plain binding energy."]}, "run_times": ["relaxations with the learned potential PET-MAD and D3(BJ) (160 atoms): 26 s on 8 vCPUs (AMD EPYC).", "search for the step's paths with the learned potential PET-MAD and D3(BJ) (164 atoms): 2,059 s on 16 vCPUs (AMD EPYC).", "r²SCAN+rVV10 relaxation in our DFT code, with the learned potential PET-MAD choosing the steps, 4 runs (160 to 164 atoms): 49 to 340 s each on 16 vCPUs (AMD EPYC, Intel Xeon).", "r²SCAN+rVV10 single point in our DFT code, with a search for lower electronic states, 10 runs (160 to 164 atoms): 121 to 210 s each on 16 vCPUs (AMD EPYC, Intel Xeon).", "r²SCAN+rVV10 relaxation of a molecule in our DFT code, with the learned potential PET-MAD choosing the steps, 3 runs (2 to 4 atoms): 12 to 27 s each on 8 vCPUs (AMD EPYC).", "r²SCAN+rVV10 single point of a molecule in our DFT code, with a search for lower electronic states, 2 runs (2 to 4 atoms): 16 to 27 s each on 8 vCPUs (AMD EPYC).", "r²SCAN+rVV10 search for saddles and their ends in our DFT code, with the learned potential PET-MAD choosing the steps (164 atoms): 2,077 s on 16 vCPUs (AMD EPYC).", "rev-vdW-DF2 single point of a molecule in our DFT code, with a search for lower electronic states, 2 runs (2 to 4 atoms): 9 to 18 s each on 8 vCPUs (AMD EPYC, Intel Xeon).", "RPBE single point of a molecule in our DFT code, with a search for lower electronic states, 2 runs (2 to 4 atoms): 6 to 9 s each on 8 vCPUs (AMD EPYC, Intel Xeon).", "HSE06-D3(BJ) single point of a molecule in our DFT code, with a search for lower electronic states, 2 runs (2 to 4 atoms): 10 to 16 s each on 8 vCPUs (AMD EPYC, Intel Xeon).", "ωB97M-V single point of a molecule in our DFT code, with a search for lower electronic states, 2 runs (2 to 4 atoms): 29 to 50 s each on 8 vCPUs (AMD EPYC, Intel Xeon).", "rev-vdW-DF2 single point in our DFT code, with a search for lower electronic states, 2 runs (160 to 164 atoms): 108 to 183 s each on 16 vCPUs (AMD EPYC).", "RPBE single point in our DFT code, with a search for lower electronic states, 2 runs (160 to 164 atoms): 100 to 117 s each on 16 vCPUs (AMD EPYC).", "HSE06-D3(BJ) single point in our DFT code, with a search for lower electronic states, 2 runs (160 to 164 atoms): 22 s each on one H200.", "ωB97M-V single point in our DFT code, with a search for lower electronic states, 2 runs (160 to 164 atoms): 72 to 75 s each on one H200.", "rev-vdW-DF2 single points on 5 structures in our DFT code, with a search for lower electronic states (164 atoms): 625 s on 16 vCPUs (AMD EPYC).", "RPBE single points on 5 structures in our DFT code, with a search for lower electronic states (164 atoms): 484 s on 16 vCPUs (AMD EPYC).", "HSE06-D3(BJ) single points on 5 structures in our DFT code, with a search for lower electronic states (164 atoms): 118 s on one H200.", "ωB97M-V single points on 5 structures in our DFT code, with a search for lower electronic states (164 atoms): 352 s on one H200.", "r²SCAN+rVV10 force constants by finite differences in our DFT code, 7 runs (160 to 164 atoms): 530 to 1,168 s each on 16 vCPUs (AMD EPYC).", "r²SCAN+rVV10 force constants by finite differences in our DFT code, 2 runs (2 to 4 atoms): 36 to 37 s each on 8 vCPUs (AMD EPYC, Intel Xeon).", "single points of a molecule or a capped cluster in HSE06-D3(BJ), ωB97M-V, r²SCAN+rVV10, in a triple-zeta basis, in our DFT code, 9 runs (2 to 29 atoms): 3 to 69 s each on 8 vCPUs (AMD EPYC, Intel Xeon).", "CCSD(T) of a molecule or a capped cluster in a triple-zeta basis, with MP2 in a quadruple-zeta one, in our DFT code, 7 runs (25 to 29 atoms): 125 to 483 s each on 32 vCPUs (AMD EPYC, Intel Xeon).", "CCSD(T) of a molecule or a capped cluster in a triple-zeta basis, with MP2 in a quadruple-zeta one, in our DFT code, 2 runs (2 to 4 atoms): 3 to 4 s each on 8 vCPUs (AMD EPYC)."]}